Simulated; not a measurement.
{"formula": "Sr2InMoO6", "space_group": "I4/mmm", "property": "magnetic ground state among collinear orders", "method": {"name": "r²SCAN+U (U = 2.7 eV on Mo)", "program": "dft", "known_error": "On oxides and halides with a U in our tests, it told rightly whether a magnet has a net moment or is an antiferromagnet in 158 of 184, missed measured ordered moments by 0.3 μB on average, and gave an order to 10 of 11 that really have none. Its competing phases and elements may have used any of our builds. Put on one zero, their energies agreed within 0.13 meV per atom in nine of ten, but about one magnetic run in fifty ended in another state."}, "notes": ["The moments are spins alone, and a site's is that within a sphere whose radius is about 0.4 of its atom's shortest bond. That holds only a third to three quarters of a 4d or 5d ion's spin.", "A label such as O2 counts that element's sites, in the structure's order.", "The gap in r²SCAN+U may be too narrow, but a U on Mo or W can also open a gap in a crystal that is really a metal.", "A U can give moments to a compound with one d electron that really has none, as it does the metal SrVO₃, and VO₂, whose ions really pair."], "caution": "Some of these results are doubtful; see the notes after them.", "values": {"magnetic_order": "antiferromagnetic", "kind_of_order_is_decided_in_this_method": true, "net_moment_μB_per_formula_unit": 0.0, "site_moments_μB": {"Mo": [0.51, -0.51], "O2": [0.03, -0.03]}, "list_of_orders": [{"order": "the ground state's order (spins opposed in half of the Mo–Mo pairs at 5.73 Å and all at 5.80 Å)", "energy_meV_per_magnetic_atom": -9.4}, {"order": "spins opposed in half of the Mo–Mo pairs at 5.73 Å and half at 5.80 Å", "energy_meV_per_magnetic_atom": -5.0}, {"order": "parallel spins", "energy_meV_per_magnetic_atom": 0}, {"order": "spins opposed in all of the Mo–Mo pairs at 5.73 Å and none at 5.80 Å", "energy_meV_per_magnetic_atom": 0.3}]}, "structure": {"cell": {"a": 5.798, "c": 8.01}, "sites": [["Sr", "4d", 0, 0.5, 0.25], ["In", "2a", 0, 0, 0], ["Mo", "2b", 0, 0, 0.5], ["O", "4e", 0, 0, 0.2642], ["O", "8h", 0.2572, 0.2572, 0]], "relaxed_in": "r²SCAN+U (U = 2.7 eV on Mo)", "starting_structure": "a calculated one from the Alexandria database"}, "ground_state": {"method": "r²SCAN+U", "program": "dft", "energy_above_hull_meV_per_atom": 48}, "notes_on_the_results": {"notes": ["By their coarse meshes of k-points, the list's energies can be several meV off.", "Spins are opposed in half of the Mo–Mo pairs at 5.73 Å and in all at 5.80 Å. The spins form alternating (110) layers, 4.1 Å apart.", "This is the lowest state found from five collinear starts. The list's distances and energies, per Mo, are from rougher runs with fewer k-points, on the structure relaxed from parallel spins. With the two compared states relaxed and with the full k-points, this state lies 9.4 meV per Mo below parallel spins. The list leaves out the state without moments, which lies at +579.", "The electrons with a U may settle in several states, and this is the lowest that a search found in this cell."]}}